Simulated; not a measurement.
{"formula": "SrZrO3", "space_group": "P4/mbm", "property": "band gap under pressure", "method": {"name": "r²SCAN, from cells of slightly less and more volume with the shape and atoms relaxed, at 0 K", "program": "dft", "known_error": "In our tests of r²SCAN on nine mostly stiff crystals without moments, the gap's dE/d ln V was on average 1.0 eV from the measured one and its dE/dP 7 meV per GPa, though a soft crystal's error per GPa can be many times that."}, "notes": ["The remaining notes are on the crystal's structure and ground state.", "The gap in r²SCAN is typically 20 to 30% too narrow, by our tests."], "caution": "Some of these results are doubtful; see the notes after them.", "values": {"gap_slope_with_pressure_meV_per_GPa": 12.4, "gap_slope_with_log_volume_eV": -1.92, "least_direct_gap_slope_with_log_volume_eV": -0.26, "hydrostatic_bulk_modulus_GPa": 155}, "measured": ["Measured on SrZrO3 (Pnma): bulk modulus 157 GPa (powder, quoted from McKnight et al. and Knight and Bull)."], "structure": {"cell": {"a": 5.775, "c": 4.185}, "sites": [["Sr", "2c", 0, 0.5, 0.5], ["Zr", "2a", 0, 0, 0], ["O", "2b", 0, 0, 0.5], ["O", "4g", 0.1941, 0.6941, 0]], "relaxed_in": "r²SCAN", "starting_structure": "a calculated one from the Open Quantum Materials Database"}, "ground_state": {"method": "r²SCAN", "program": "dft", "energy_above_hull_meV_per_atom": 17, "band_gap_eV": 3.84, "magnetic_order": "none"}, "notes_on_the_results": {"notes": ["With 2% less and more volume (steps of 0.02 in ln V), and the shape and atoms relaxed, the pressure changes by +3.23 and −2.98 GPa, which is a bulk modulus of 155 GPa. Each 1% of volume changes a by 0.39% and c by 0.23%.", "The r²SCAN gap changes by +37 meV when squeezed and by −39 meV when stretched, so dE/d ln V is −1.92 eV and dE/dP is 12.4 meV per GPa.", "The least direct gap changes by +3 meV when squeezed and by −7 meV when stretched, so its dE/d ln V is −0.26 eV and its dE/dP is 1.7 meV per GPa. The two sides differ, so that slope is rough.", "A slope of under 1 eV in the volume is within the method's error, so even its sign is unsure.", "The remaining notes are on the crystal's structure and ground state.", "The crystal's relaxation began in space group Pmc2_1 with 10 atoms in the primitive cell, and ended within 0.03 Å of the higher symmetry of space group P4/mbm.", "The crystal lies 17 meV per atom above another structure of this formula, a measured one (COD 1528398) in space group Pnma."]}, "run_times": {"this_property": ["r²SCAN relaxation in a fixed cell, 6 runs (10 atoms, 280 k-points): from 7 s (1 step) to 15 s (4 steps) on 16 vCPUs, summing to 62 s.", "r²SCAN single point with band energies, 3 runs (10 atoms, 72 k-points, bands at 36 k-points): 10 to 13 s each on 4 vCPUs (AMD EPYC), summing to 35 s.", "Together these used 19 vCPU-minutes."]}}